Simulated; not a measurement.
{"formula": "SrAgP2O7", "space_group": "P2_1/c", "property": "refractive index and optical absorption", "method": {"name": "r²SCAN by independent particles, moved to HSE06's gap, without excitons, local fields, phonons or spin–orbit coupling", "program": "dft", "known_error": "We have no test on magnets, and in our tests on 54 other crystals with direct gaps over 1.2 eV, it missed the refractive index measured below the gap by 3% on average."}, "notes": ["The onsets share the error of HSE06's gap. We have no test on such magnets, and in our tests on 44 magnetic insulators of 3d metals HSE06 missed the measured gap by 0.7 eV on average.", "Coordinates of k are in the reciprocal axes of the conventional cell.", "The remaining notes are on the crystal's structure and ground state.", "r²SCAN can choose the wrong magnetic order, or give one to a crystal that really has none."], "caution": "Some of these results are doubtful; see the notes after them.", "values": {"refractive_index_at_long_wavelengths": 1.81, "electronic_permittivity": 3.27, "refractive_index_at_589_nm": 1.94, "refractive_index_at_589_nm_by_polarisation": {"perpendicular to the bc plane": 1.74, "along c": 2.02, "along b": 2.05}, "birefringence_at_long_wavelengths": 0.181, "birefringence_at_589_nm": 0.311, "abbe_number": null, "onset_of_direct_absorption_at_1_per_μm_eV": 2.4, "onset_above_band_gap_eV": 0.04, "onset_of_direct_absorption_at_10_per_μm_eV": 2.43, "direct_absorption_at_589_nm_per_μm": 0, "efficiency_of_an_ideal_solar_cell_0.5_μm_thick_by_direct_absorption_percent": 12.4}, "structure": {"cell": {"a": 5.534, "b": 8.405, "c": 13.769, "beta": 113.57}, "sites": [["Ag", "4e", 0.1778, 0.1435, 0.3935], ["Sr", "4e", 0.4916, 0.6613, 0.7761], ["P", "4e", 0.0903, 0.5397, 0.3391], ["P", "4e", 0.1778, 0.7008, 0.9851], ["O", "4e", 0.0068, 0.1297, 0.8492], ["O", "4e", 0.1127, 0.1643, 0.5387], ["O", "4e", 0.1642, 0.1288, 0.2297], ["O", "4e", 0.1933, 0.6147, 0.4559], ["O", "4e", 0.265, 0.6084, 0.9079], ["O", "4e", 0.3065, 0.5558, 0.2992], ["O", "4e", 0.3615, 0.6832, 0.0993]], "relaxed_in": "r²SCAN", "starting_structure": "a guess, made by putting other elements into another crystal's structure, and relaxing or resizing it with learned potentials"}, "ground_state": {"method": "r²SCAN", "program": "dft", "energy_above_hull_meV_per_atom": 0, "magnetic_order": "antiferromagnetic"}, "notes_on_the_results": {"notes": ["Every transition is moved up by 1.41 eV, which makes the least direct gap 2.40 eV, as in HSE06. The band gap in HSE06 is 2.36 eV, and without phonons nothing is absorbed between the two.", "The transition across r²SCAN's least direct gap, at the zone-boundary point k = (0, 0.5, 0), is forbidden or nearly so: its Kane energy 2|p|²/m is under 0.01 eV. No transition at that point up to 3.0 eV higher has a mean Kane energy of 1 eV. But absorption is strong just above that gap, so the transition across the least direct gap doesn't describe the edge.", "The polarisations' onsets lie close together: their spread, from where one reaches 1 per μm to where all do, is 0.08 eV.", "Up to 9 eV, the mean ε₂, smoothed by 0.1 eV, has peaks of 2.4 at 3.6 eV, 1.3 at 4.4 eV and 0.95 at 5.2 eV.", "The mean index doesn't rise from 656 nm to 486, where it is 1.90 and 1.50, so it has no Abbe number.", "Sunlight (AM1.5G) offers 8.1 mA/cm² above the band gap of 2.36 eV, of which a film 500 nm thick on a mirror, with no reflection at its front, absorbs 6.6. With only the radiative loss of a perfect absorber with that gap, a film's efficiency would be 12.4%. That is as uncertain as the absorption near the edge.", "The shift exceeds the gap that it corrects, so the strength of the absorption near the edge is uncertain. Where that absorption is strong, the index is uncertain too, even at long wavelengths. In a magnet one shift for all transitions is crude, and those within an ion's own shell, which colour many such crystals, are missing. Local fields, which are strong in a molecule or a molecular ion, would lower the index most along its bonds, and can halve the birefringence.", "The remaining notes are on the crystal's structure and ground state.", "Without a U, the gap in r²SCAN of a compound with moments on an open d shell can be several times too narrow."]}, "run_times": {"this_property": ["HSE06 single point with band energies (44 atoms, 18 k-points, bands at 8 k-points, spin-polarised): 1.7 min on 32 vCPUs (AMD EPYC).", "r²SCAN single point with independent-particle optics (44 atoms, 72 k-points, 36-point k-mesh for the optics, 309 bands, k·p interpolation between the k-points, spin-polarised): 2.7 min on 16 vCPUs (AMD EPYC).", "r²SCAN single point with independent-particle optics (44 atoms, 72 k-points, 1 k-point for the optics, 76 empty bands, spin-polarised): 2.5 min on 16 vCPUs (AMD EPYC).", "Together these used 2.3 vCPU-hours."]}}